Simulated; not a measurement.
{"formula": "LiB3O5", "space_group": "Pna2_1", "property": "the band gap as a Kohn–Sham gap plus an explicit derivative discontinuity", "method": {"name": "the GLLB-SC potential, starting from the crystal as relaxed in r²SCAN", "program": "GPAW 26.7.0", "run_in": "GLLB-SC", "in_general": "Kuisma and colleagues' potential (2010) models exact exchange, and jumps when an electron is added. It runs self-consistently on the ground state's structure, in any antiferromagnetic order, without spin–orbit coupling. Against measured gaps (Tran and Blaha's list, 2017), at measured cells, ours err by 0.35 eV without bias for 29 common s–p semiconductors. They average 0.8 eV too high for 19 wide-gap insulators, and 0.9 too low for four copper(I) compounds. GPAW gives the levels and the discontinuity, and our own scripts find the band edges. Any check in JDFTx uses pseudopotentials from an atomic solver of our own, since it can't read GPAW's files."}, "values": {"band_gap_in_GLLB-SC_in_eV": 10.74, "excess_of_the_least_direct_gap_over_the_band_gap_in_GLLB-SC_in_eV": 0}, "structure": {"cell": {"a": 8.384, "b": 7.346, "c": 5.188}, "sites": [["Li", "4a", 0.0826, 0.0684, 0], ["B", "4a", 0.0093, 0.6647, 0.1367], ["B", "4a", 0.1576, 0.7486, 0.7589], ["B", "4a", 0.1949, 0.4422, 0.9405], ["O", "4a", 0.0589, 0.7986, 0.9628], ["O", "4a", 0.0853, 0.5032, 0.141], ["O", "4a", 0.1164, 0.2941, 0.7932], ["O", "4a", 0.1601, 0.8733, 0.5635], ["O", "4a", 0.2405, 0.5901, 0.7595]], "relaxed_in": "r²SCAN", "starting_structure": "a measured one from the Crystallography Open Database"}, "notes_on_the_results": {"notes": ["Band gap in GLLB-SC, by GPAW, on the structure that r²SCAN gave: 10.74 eV, direct, at Γ.", "The Kohn–Sham levels lie 7.82 eV apart, and the derivative discontinuity raises the empty ones by 2.92 eV.", "Band gap in r²SCAN itself, by our DFT code in the ground state: 7.16 eV, direct, at Γ."]}, "run_times": {"this_calculation": ["GPAW, GLLB-SC ground state and band-edge search (36 atoms, 45 k-points): 17 min on 16 vCPUs (AMD EPYC)."]}}